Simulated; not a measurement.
{"formula": "AgPb2IBr4", "space_group": "C2/m", "property": "refractive index and optical absorption", "method": {"name": "r²SCAN+rVV10 by independent particles, moved to HSE06's gap, without excitons, local fields, phonons or spin–orbit coupling", "program": "dft", "known_error": "In our tests on 54 crystals with direct gaps over 1.2 eV, it missed the refractive index measured below the gap by 3% on average, while Abbe numbers were about a quarter too high, and absorption near the edge was often only half the measured."}, "notes": ["If p, d or f levels of Pb and I form a band edge, spin–orbit coupling mixes them, which can brighten a weak or forbidden transition, though not one that parity forbids.", "The onsets share the error of HSE06's gap. In our tests on ten halides of Tl or Pb, HSE06 without spin–orbit coupling missed the measured gap by 0.3 eV on average, either way.", "In our tests on five halides of Tl or Pb, HSE06's gap with the coupling was 0.4 to 1.0 eV narrower than the measured one.", "Coordinates of k are in the reciprocal axes of the conventional cell.", "The remaining notes are on the crystal's structure and ground state.", "r²SCAN+rVV10 puts Cu's and Ag's filled d levels too high, so such a compound's gap is typically 1 to 2 eV too narrow, and can close.", "With spin–orbit coupling a gap in r²SCAN+rVV10 is usually too narrow, so it needn't be nearer the real one than the gap without."], "caution": "Some of these results are doubtful; see the notes after them.", "structure": {"cell": {"a": 13.337, "b": 4.263, "c": 9.236, "beta": 113.01}, "sites": [["Ag", "2a", 0, 0, 0], ["Pb", "4i", 0.1883, 0, 0.728], ["I", "2d", 0, 0.5, 0.5], ["Br", "4i", 0.1663, 0, 0.309], ["Br", "4i", 0.3745, 0, 0.0575]], "relaxed_in": "r²SCAN+rVV10", "starting_structure": "a calculated one from the Alexandria database"}, "values": {"refractive_index_at_long_wavelengths": 2.44, "electronic_permittivity": 5.95, "refractive_index_at_589_nm": 2.61, "refractive_index_at_589_nm_by_polarisation": {"at 25° from c": 2.45, "at 48° from a": 2.68, "along b": 2.69}, "birefringence_at_long_wavelengths": 0.191, "birefringence_at_589_nm": 0.235, "abbe_number": 11, "onset_of_direct_absorption_at_1_per_μm_eV": 3.49, "onset_above_band_gap_eV": 0.23, "onset_of_direct_absorption_at_10_per_μm_eV": 3.69, "direct_absorption_at_589_nm_per_μm": 0, "efficiency_of_an_ideal_solar_cell_0.5_μm_thick_by_direct_absorption_percent": 1.3}, "ground_state": {"method": "r²SCAN+rVV10", "program": "dft", "energy_above_hull_meV_per_atom": 29, "magnetic_order": "none"}, "notes_on_the_results": {"notes": ["Every transition is moved up by 0.50 eV, which makes the least direct gap 3.38 eV, as in HSE06. The band gap in HSE06 is 3.26 eV, and without phonons nothing is absorbed between the two.", "The transition across r²SCAN+rVV10's least direct gap, at the zone-boundary point k = (1, 0, 0), is forbidden or nearly so: its Kane energy 2|p|²/m is under 0.01 eV. The first transition at that point whose mean Kane energy is 1 eV or more lies 0.32 eV higher.", "The polarisations' onsets lie close together: their spread, from where one reaches 1 per μm to where all do, is 0.08 eV.", "Up to 10 eV, the mean ε₂, smoothed by 0.1 eV, has a peak of 11 at 4.7 eV.", "Spin–orbit coupling, which is left out, narrows the least direct gap by 0.82 eV, and may move the onsets by as much. The Abbe number would be lower, with the edge so near to blue light. A solar cell's efficiency could be far from this one.", "The remaining notes are on the crystal's structure and ground state.", "The crystal's relaxation moved far from the starting structure."]}, "run_times": {"this_property": ["HSE06 single point with band energies (8 atoms, 36 k-points, bands at 7 k-points): 20 s on 16 vCPUs (Intel Xeon).", "r²SCAN+rVV10 single point with independent-particle optics (8 atoms, 81 k-points, 89 bands, k·p interpolation between the k-points): 1.9 min on 4 vCPUs (Intel Xeon).", "r²SCAN+rVV10 single point with independent-particle optics (8 atoms, 81 k-points, 1 k-point for the optics, 19 empty bands): 41 s on 4 vCPUs (Intel Xeon).", "Together these used 16 vCPU-minutes."]}}